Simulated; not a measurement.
{"material": "AlN with Ca on 4.17% of the cation sites and Ge on 4.17% of the cation sites, stress-free", "series": ["AlN with 2 Ca on cation sites and 2 X on cation sites, in a cell of 48 formula units, stress-free: the element X changes", "AlN with 2 X on cation sites and 2 Ge on cation sites, in a cell of 48 formula units, stress-free: the element X changes", "AlN with n Ca on cation sites and n Ge on cation sites, in a cell of 48 formula units, stress-free: the number n changes"], "method": "Plane-wave PAW DFT in our DFT code, with static nuclei, in a neutral periodic cell of 48 formula units, Al44Ca2Ge2N48. Structures were searched with the learned potential PET-MAD, which also proposed the steps, and relaxed on r²SCAN+rVV10's forces at the k-point (¼, ¼, ¼). Values in r²SCAN, PBEsol and LDA are each relaxed again in that functional, on its own lattice, and HSE06's are single points on the r²SCAN+rVV10 structures. Energies, gaps and charges are taken on four k-points that include Γ, after a search for lower electronic states, which also tries spin in the main method, and in the others if the gap is narrow. A gap is between the last filled and the first empty level there, a defect's included. The smooth cutoff is centred at 570 eV, or 510 eV in HSE06. The cell's size and c/a are free, and it keeps its hexagonal shape. The cations are in one fixed quasi-random arrangement. Coordinations are Hoppe's effective ones, with their weighted bond lengths. The dopants' and vacancies' sites aren't searched again in the reversed state, so it can differ in energy. Uniform reversal is a climbing elastic band on which the columns of atoms along c are held in step. The atoms are otherwise free. A barrier is its top over the starting state. That top wasn't tested for a second unstable direction, so a lower way may lie beside it. The polarisation is half the charge that a reversal moves along c, by Berry phases. Those phases, and the images' and the reversed state's energies, are at (¼, ¼, ¼). The steepest slope is the field along c at which the band's own path would run downhill throughout. Nothing is relaxed in a field, so it only estimates the intrinsic coercive field. Real films switch by nuclei and moving walls, at lower fields. The free path holds no atoms, and its barrier depends on the cell's size. It was searched with PET-MAD, on which its way between the saddles rests. The other methods have only the saddle that is highest in the main one.", "known_errors": ["The checks against measurements give mean differences, for r²SCAN+rVV10 unless another method is named. Our marks were set beforehand. A value's is in brackets, and changes between compositions or stresses have to be within 50% of their size, with 80% going the right way.", "The polarisation, against the remanent one of AlScN, AlBN, AlYN, AlGdN, GaScN and ZnMgO films: 7% off on 15 values (mark 10%); the changes are 37% off; 6 of 6 go the right way. This met our marks.", "The steepest slope of a uniform reversal's energy against its polarisation, in stress-free cells, against alloy films' coercive fields: 4.0 times as large on 9 values (mark 50%). This missed our marks. In clamped AlScN it's 6 times. Films switch by nuclei and moving walls.", "That slope's relative changes, against those of coercive fields: the changes are 39% off; 12 of 14 go the right way. This met our marks.", "Barriers have no measured values. Other dopants weren't checked, nor the effects of vacancies.", "VASP's r²SCAN+rVV10 differs by 1% on 6 barriers (of 228 meV per formula unit on average).", "In undoped crystals, on 24 barriers (of 409 meV per formula unit on average), the differences from the RPA are 3% for r²SCAN+rVV10, 4% for r²SCAN, 8% for PBEsol, 4% for LDA and 2% for HSE06.", "The free path is searched twice, the second time harder, and the lower sound one is kept. ", "Our DFT code warns that the Berry phases' mesh is coarse, but 2×2×4 k-points changed 7 polarisations by 0.2% at most.", "Another quasi-random arrangement of the dopants changed 12 uniform barriers by 4% on average, and 19 meV per formula unit at most."], "starting_state": {"r²SCAN+rVV10": {"a_A": 3.131, "c_A": 5.012, "c_over_a": 1.601, "mean_u": 0.3819, "least_and_most_buckling_of_a_column_A": [0.39, 0.65], "volume_per_cation_site_A3": 21.27, "by_element": {"Al": {"coordination": 4.0, "bond_A": 1.893, "bader_charge_e": 2.5}, "Ca": {"coordination": 4.0, "bond_A": 2.216, "bader_charge_e": 1.42}, "Ge": {"coordination": 4.0, "bond_A": 1.876, "bader_charge_e": 2.07}, "N": {"coordination": 3.9, "bond_A": 1.894, "bader_charge_e": -2.44}}}, "gap_eV": {"r²SCAN+rVV10": 3.91, "HSE06": 4.75}}, "uniform_reversal": {"by the layered hexagonal structure": {"motion": "Each buckled layer flattens, and buckles the other way.", "barrier_meV_per_formula_unit": {"r²SCAN+rVV10": 246.4, "r²SCAN": 255.7, "PBEsol": 209.7, "LDA": 208.7, "HSE06": 244.7}, "polarisation_uC_per_cm2": {"r²SCAN+rVV10": 132.9, "r²SCAN": 132.7, "PBEsol": 131.8, "LDA": 133.9}, "steepest_slope_as_a_field_there_and_back_MV_per_cm": {"r²SCAN+rVV10": [32.6, 32.9], "r²SCAN": [33.3, 33.6], "PBEsol": [28.3, 28.7], "LDA": [28.7, 29.1]}, "reversed_state's_energy_meV_per_formula_unit": {"r²SCAN+rVV10": 3.0, "r²SCAN": 2.9, "PBEsol": 2.9, "LDA": 3.0}, "r²SCAN+rVV10": {"anions'_mean_travel_against_the_cations_A": 1.185, "effective_charge_of_an_anion_over_that_travel_e": -2.98, "images": {"charge_switched_uC_per_cm2": [0.0, 7.9, 21.0, 40.9, 69.8, 106.5, 136.9, 162.8, 199.6, 227.1, 245.6, 257.9, 265.8], "energy_meV_per_formula_unit": [0.0, 18.1, 73.0, 151.6, 220.8, 243.9, 242.8, 246.6, 219.5, 148.0, 73.1, 21.3, 3.0], "largest_force_left_eV_per_A": 0.05}}, "top": {"r²SCAN+rVV10": {"a_A": 3.299, "c_A": 4.265, "c_over_a": 1.293, "mean_u": 0.5248, "least_and_most_buckling_of_a_column_A": [-0.12, -0.07], "volume_per_cation_site_A3": 20.09, "by_element": {"Al": {"coordination": 4.4, "bond_A": 1.935, "bader_charge_e": 2.52}, "Ca": {"coordination": 4.9, "bond_A": 2.199, "bader_charge_e": 1.38}, "Ge": {"coordination": 4.4, "bond_A": 1.929, "bader_charge_e": 2.11}, "N": {"coordination": 4.3, "bond_A": 1.939, "bader_charge_e": -2.46}}}, "gap_eV": {"r²SCAN+rVV10": 3.04, "HSE06": 3.84}}}}, "lowest_free_path_found": {"search": "PET-MAD relaxed 10 paths, towards 1 reversed state. The one that was kept, by its r²SCAN+rVV10 top, began as the route by the layered hexagonal structure, taken by single columns. It has 22 high summits in PET-MAD, of which r²SCAN+rVV10 refined 1.", "barrier_meV_per_formula_unit": {"r²SCAN+rVV10": 87.9, "r²SCAN": 84.6, "PBEsol": 85.2, "LDA": 88.5, "HSE06": 84.8}, "r²SCAN+rVV10": {"barrier_eV_per_cell": 4.22, "barrier_over_the_lowest_uniform_one": 0.36, "columns_at_the_top": {"under a fifth of the way": 13, "on their way": 1, "over four fifths of the way": 10}}, "top": {"r²SCAN+rVV10": {"a_A": 3.143, "c_A": 5.063, "c_over_a": 1.611, "mean_u": 0.4846, "least_and_most_buckling_of_a_column_A": [-0.68, 0.66], "volume_per_cation_site_A3": 21.66, "by_element": {"Al": {"coordination": 3.9, "bond_A": 1.888, "bader_charge_e": 2.5}, "Ca": {"coordination": 4.0, "bond_A": 2.221, "bader_charge_e": 1.42}, "Ge": {"coordination": 4.0, "bond_A": 1.877, "bader_charge_e": 2.07}, "N": {"coordination": 3.8, "bond_A": 1.889, "bader_charge_e": -2.44}}}, "gap_eV": {"r²SCAN+rVV10": 3.62, "HSE06": 4.46}}}, "changes": {"from": "AlN, stress-free", "the barrier to uniform reversal by the layered hexagonal structure, in meV per formula unit": {"r²SCAN+rVV10": 20.2, "r²SCAN": 20.9, "PBEsol": 15.2, "LDA": 14.6, "HSE06": 21.1, "methods_agree_on_the_sign": "yes"}, "the barrier on the lowest free path found, in meV per formula unit": {"r²SCAN+rVV10": -7.1, "r²SCAN": -6.8, "PBEsol": -7.3, "LDA": -7.5, "HSE06": -7.2, "methods_agree_on_the_sign": "yes"}, "the polarisation that reverses by the layered hexagonal structure, in μC/cm²": {"r²SCAN+rVV10": -2.1, "r²SCAN": -2.0, "PBEsol": -2.0, "LDA": -2.1, "methods_agree_on_the_sign": "yes"}}, "r²SCAN+rVV10_structure_at_the_top_by_the_layered_hexagonal_structure": {"cell_A": [[9.896, 0.0, 0.0], [0.0, 11.427, 0.0], [0.0, 0.0, 8.529]], "fractional_positions": {"Al": "0.9994 0.0011 0.9668; 0.1662 0.2502 0.9660; 0.9996 0.1679 0.2126; 0.1643 0.4170 0.2089; 0.9971 0.0009 0.4618; 0.1652 0.2541 0.4625; 0.0004 0.1674 0.7162; 0.1602 0.4171 0.7204; 0.9976 0.4996 0.9651; 0.1634 0.7507 0.9659; 0.9991 0.6645 0.2130; 0.1636 0.9157 0.2134; 0.9974 0.5004 0.4631; 0.1594 0.7473 0.4626; 0.0000 0.6646 0.7154; 0.1611 0.9157 0.7148; 0.3316 0.9987 0.9659; 0.5013 0.2454 0.9666; 0.3326 0.1687 0.2126; 0.5002 0.4176 0.2116; 0.5017 0.2498 0.4608; 0.3317 0.1651 0.7155; 0.3310 0.5022 0.9610; 0.5004 0.7496 0.9588; 0.3317 0.6673 0.2104; 0.5027 0.9160 0.2118; 0.5047 0.7469 0.4706; 0.3275 0.6719 0.7190; 0.5034 0.9163 0.7164; 0.6688 0.9988 0.9660; 0.8329 0.2489 0.9645; 0.6682 0.1655 0.2140; 0.8353 0.4148 0.2149; 0.6704 0.9979 0.4624; 0.8337 0.2479 0.4641; 0.6685 0.1609 0.7147; 0.8377 0.4152 0.7134; 0.6713 0.5006 0.9579; 0.8358 0.7527 0.9584; 0.8336 0.9184 0.2147; 0.6731 0.5019 0.4697; 0.8360 0.7530 0.4709; 0.6720 0.6699 0.7129; 0.8360 0.9195 0.7135", "Ca": "0.3331 0.9997 0.4658; 0.4992 0.4147 0.7160", "Ge": "0.3306 0.5015 0.4667; 0.6692 0.6672 0.2148", "N": "0.9984 0.0022 0.2238; 0.1640 0.2526 0.2243; 0.0014 0.1675 0.4769; 0.1646 0.4208 0.4759; 0.9985 0.0028 0.7299; 0.1650 0.2522 0.7293; 0.9994 0.1678 0.9766; 0.1657 0.4184 0.9773; 0.9992 0.4999 0.2255; 0.1646 0.7472 0.2242; 0.9969 0.6632 0.4767; 0.1434 0.9048 0.4765; 0.9983 0.4992 0.7279; 0.1626 0.7504 0.7296; 0.9971 0.6657 0.9767; 0.1615 0.9145 0.9783; 0.3339 0.9979 0.2080; 0.5028 0.2496 0.2227; 0.3320 0.1898 0.4761; 0.5013 0.4217 0.4572; 0.3304 0.9963 0.7411; 0.5023 0.2269 0.7317; 0.3309 0.1686 0.9794; 0.5005 0.4202 0.9895; 0.3295 0.5019 0.2298; 0.5029 0.7458 0.2275; 0.3321 0.6675 0.4752; 0.5220 0.9044 0.4798; 0.3101 0.5120 0.7247; 0.5008 0.7456 0.7264; 0.3332 0.6685 0.9779; 0.5037 0.9132 0.9747; 0.6677 0.9990 0.2238; 0.8336 0.2499 0.2279; 0.6678 0.1647 0.4734; 0.8350 0.4141 0.4735; 0.6713 0.9973 0.7300; 0.8326 0.2496 0.7255; 0.6702 0.1646 0.9802; 0.8337 0.4147 0.9798; 0.6715 0.5044 0.2283; 0.8325 0.7496 0.2297; 0.6709 0.6663 0.4741; 0.8347 0.9180 0.4741; 0.6895 0.5112 0.7261; 0.8360 0.7536 0.7238; 0.6693 0.6685 0.9788; 0.8348 0.9154 0.9793"}}, "run_times": ["one route's r²SCAN+rVV10 relaxations and elastic bands in our DFT code, with starts and steps from PET-MAD (96 atoms): 752 s on 8 vCPUs (AMD EPYC 9755).", "a search for paths with PET-MAD, and its r²SCAN+rVV10 saddles in our DFT code, 2 runs (96 atoms): 2,523 to 6,965 s each on 16 vCPUs (AMD EPYC 9755, Intel Xeon 6975P-C).", "r²SCAN+rVV10 single points in our DFT code, with a search for lower electronic states and Bader charges (96 atoms): 473 s on 8 vCPUs (AMD EPYC 9755).", "the phases, bands and saddle relaxed again in r²SCAN, in our DFT code, with steps from PET-MAD (96 atoms): 433 s on 8 vCPUs (AMD EPYC 9755).", "r²SCAN single points in our DFT code, with a search for lower electronic states (96 atoms): 145 s on 8 vCPUs (AMD EPYC 9755).", "the phases, bands and saddle relaxed again in PBEsol, in our DFT code, with steps from PET-MAD (96 atoms): 276 s on 8 vCPUs (AMD EPYC 9755).", "PBEsol single points in our DFT code, with a search for lower electronic states (96 atoms): 60 s on 8 vCPUs (AMD EPYC 9755).", "the phases, bands and saddle relaxed again in LDA, in our DFT code, with steps from PET-MAD (96 atoms): 299 s on 8 vCPUs (AMD EPYC 9755).", "LDA single points in our DFT code, with a search for lower electronic states (96 atoms): 54 s on 8 vCPUs (AMD EPYC 9755).", "HSE06 single points in our DFT code, with a search for lower electronic states (96 atoms): 31 s on one H100.", "r²SCAN+rVV10 single points in our DFT code, with a search for lower electronic states and Berry phases (96 atoms): 229 s on 8 vCPUs (AMD EPYC 9755).", "r²SCAN single points in our DFT code, with a search for lower electronic states and Berry phases (96 atoms): 126 s on 8 vCPUs (AMD EPYC 9755).", "PBEsol single points in our DFT code, with a search for lower electronic states and Berry phases (96 atoms): 90 s on 8 vCPUs (AMD EPYC 9755).", "LDA single points in our DFT code, with a search for lower electronic states and Berry phases (96 atoms): 82 s on 8 vCPUs (AMD EPYC 9755)."]}